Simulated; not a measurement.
{"formula": "CaPtSi", "space_group": "Pnma", "property": "band gap", "method": {"name": "HSE06, without phonons or spin–orbit coupling", "program": "dft", "known_error": "In our tests HSE06 closed several narrow gaps, of up to 0.3 eV, and an optical one of 0.75 eV. A zero can also be false where the real crystal has a lower symmetry."}, "notes": ["The remaining notes are on the crystal's structure and ground state.", "A real form can lie above another if it is made at high pressure or temperature. DFT can also misrank two forms, as r²SCAN puts rutile above anatase, and hcp Co above bcc."], "values": {"band_gap_eV": 0.0, "band_gap_with_spin_orbit_eV": null}, "structure": {"cell": {"a": 7.144, "b": 4.355, "c": 7.184}, "sites": [["Ca", "4c", 0.0061, 0.25, 0.1882], ["Pt", "4c", 0.3099, 0.25, 0.9027], ["Si", "4c", 0.1738, 0.25, 0.5821]], "relaxed_in": "r²SCAN", "starting_structure": "a calculated one from the Materials Project"}, "ground_state": {"method": "r²SCAN", "program": "dft", "energy_above_hull_meV_per_atom": 61, "band_gap_eV": 0.0, "band_gap_with_spin_orbit_eV": 0.0, "magnetic_order": "none"}, "notes_on_the_results": {"notes": ["HSE06 with spin–orbit coupling wasn't run, since so plain a metal would have no gap with it either.", "The remaining notes are on the crystal's structure and ground state.", "The crystal lies 61 meV per atom above another structure of this formula, one from the Materials Project in space group P2_13."]}, "run_times": {"this_property": ["HSE06 single point with band energies (12 atoms, 64 k-points, bands at 5 k-points): 99 s on 16 vCPUs (AMD EPYC)."]}}